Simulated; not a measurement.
{"step": "AlH3I* + ScI2* → AlH2I* + ScHI2*", "face": "Al₃Sc(111)", "about": "Part of a network of reactions for the thermal atomic layer deposition of Al3Sc on itself. The slab was cut from the crystal at rev-vdW-DF2's lattice (a = 4.094 Å), and is 7.3 Å thick, with its lowest 50% of atoms held and Al and Sc outermost. In rev-vdW-DF2 it had the lowest surface energy of 9 endings of 5 low-index faces that aren't polar, each in its smallest cell, at chemical potentials midway between those of the film's equilibria with its two neighbouring solids. In rev-vdW-DF2's tests of this slab with Cl, CO and an adatom, a finer k-mesh than the energies' moved an energy of adsorption by up to 0.03 eV (2.3%), a wider cell (where the site was the same) by 0.04 eV (2.8%), and more held layers by 0.11 eV (7.6%), where the percentages are of those energies' mean size.", "method": "Plane-wave PAW DFT in our DFT code. rev-vdW-DF2 made the structures and vibrations, from starts that learned potentials proposed, and r²SCAN+rVV10, optB88-vdW and RPBE are single points on those structures. optB88-vdW is close kin to rev-vdW-DF2, so their agreement shows little, and RPBE has no dispersion, so it binds large fragments too weakly. A star marks what is adsorbed. Each fragment is alone in its cell on a clean face, where a film that grows is crowded and rough. Energies are electronic, with no zero-point energy unless they say so. The slab is Al48Sc16, with its lowest 32 atoms held, in a cell of 1.16 nm² by 25 Å, with a dipole correction. Its k-mesh is 2×2 shifted for structures and 3×3 shifted for energies, which are extrapolated from a Gaussian smearing of 0.2 eV. Each energy had a search for lower electronic states. rev-vdW-DF2's also tested for a magnet, and the other methods have spin only where it found one. Wavenumbers are with the slab held still, so by the reduced mass the stretch of a bond to one of its atoms is too low, by up to about half where that atom is much the lighter. Reactants and products are each at their lowest found, and apart, from runs that aren't among those timed here. Atoms count as bonded within 1.22 times the sum of their covalent radii plus 0.1 Å, and hollows of different stacking aren't told apart.", "search": "The learned potential PET-MAD began 18 scans and 40 guesses with the bonds half made, and refined the lowest, which it also tried at 24 other places. Another learned potential climbed from 32 copies of the lowest tops. DFT tried 3 of the lowest paths, and a lower one may exist. Moves between sites and conformers are taken to be faster than the step. One calculator jumped between all these structures, which is the likely cause of any warning on its trajectory's energy.", "known_errors": ["Against 15 barriers of small molecules on Ru, Rh, Ir and NiAl, derived from measurements (three are those of functionals that match molecular beams, one of them RPBE), the mean absolute error was 0.41 eV (46% of the mean size) in rev-vdW-DF2, 0.50 (55%) in r²SCAN+rVV10, 0.35 (39%) in optB88-vdW and 0.16 (18%) in RPBE. On average rev-vdW-DF2 put the 7 from the gas 0.56 eV (77%) too low, the 5 splittings on the surface 0.29 eV (31%) too low and the 3 recombinations 0.28 eV (22%) too high. In rev-vdW-DF2, 29 differences between them of over 0.2 eV (0.87 on average) were 58% off, and 86% had the right sign. So rev-vdW-DF2 missed our pass mark (0.2 eV and 25%, with differences under 50% off and 85% right in sign). RPBE met it. Trends between faces are barely tested. No measured case had a halogen, a precursor or a large ligand, or was on Mo or a silicide.", "In all 26 whole reactions that were checked against tabulated enthalpies (of metal halides, carbonyls and RuO₄), all four methods put the way from the gaseous precursor to the film too far uphill, by a mean 1.6 to 1.9 eV a molecule (47% to 57% of the mean size). Their spread doesn't show this error, and how it's shared among the steps is unknown.", "A random 162 steps were searched again on PET-MAD alone, about three times as hard and from another seed. In rev-vdW-DF2 its top was over 0.1 eV lower (about 14% of a typical barrier) in 24, and that much higher in 11. Only 10 of the lower ones were converged saddles that lead to the products, and those were at most 0.5 eV lower.", "As a test of the program alone, VASP made r²SCAN+rVV10 single points on the same structures for 1099 steps of smaller fragments without spin. Its barriers differed from our DFT code's by a mean 0.004 eV (0.6% of their mean size), and by at most 0.03."], "outcome": "The top is a saddle that was converged on DFT's forces, with a negative curvature along its mode. DFT relaxations from its two sides gave the structures before and after it. Those could stop at 0.05 eV/Å, so either may be a shelf and no true minimum.", "top_above_the_reactants_eV": {"rev-vdW-DF2": -0.68, "r²SCAN+rVV10": -0.62, "optB88-vdW": -0.66, "RPBE": -0.35, "range": "0.33 eV, 57% of their mean size (0.06 eV without RPBE)"}, "reaction_energy_eV": {"rev-vdW-DF2": -0.52, "r²SCAN+rVV10": -0.47, "optB88-vdW": -0.5, "RPBE": -0.23, "range": "0.29 eV, 67% of their mean size (0.05 eV without RPBE)", "signs": "agree"}, "rates": {"about": "By transition-state theory, at kT/h over the highest in free energy of the top and the two sides, with no tunnelling, diffusion or count of equivalent paths. Where two fragments meet, a constant is per site, and is to be multiplied by both coverages. The adsorbate's atoms vibrate harmonically on a rigid slab, with imaginary modes and those under 50 cm⁻¹ raised to that, which understates the entropy of what is loosely bound.", "°C": [200, 300, 400], "forward": "In every method its free energy only falls, so it's at the theory's ceiling of kT/h, about 1e13 per s.", "backward": {"rev-vdW-DF2_zero_point_change_to_the_top_eV": 0.01, "rev-vdW-DF2_prefactor_over_the_top_at_300_°C_per_s": "8.4e+12", "log10_rate_constant_per_s": {"rev-vdW-DF2": [6.6, 7.8, 8.6], "r²SCAN+rVV10": [7.2, 8.2, 9.0], "optB88-vdW": [6.9, 8.0, 8.8], "RPBE": [9.8, 10.3, 10.7], "range": [3.2, 2.5, 2.1], "range_without_RPBE": [0.6, 0.4, 0.4]}}}, "in_rev-vdW-DF2": {"apart": {"AlH3I*": "Al to 2 Al and 1 Sc; H to 1 Sc; H to 1 Al (×2)", "ScI2*": "Sc to 3 Al; I to 1 Sc (×2)", "AlH2I*": "Al to 2 Al and 1 Sc; H to 1 Al and 1 Sc; I to 1 Sc", "ScHI2*": "Sc to 3 Al; H to 1 Al and 1 Sc; I to 1 Sc (×2)"}, "along_the_path": {"before": {"eV_against_the_top_on_the_structures_mesh": -0.08, "parting_Al1–H2_Å": 1.82, "forming_H2–Sc6_Å": 3.66, "bonded": "Al to 2 Al and 1 Sc; H to 1 Al and 1 Sc; H to 1 Sc; Sc to 3 Al; I to 1 Sc (×2)"}, "top": {"eV_against_the_top_on_the_structures_mesh": 0.0, "parting_Al1–H2_Å": 2.28, "forming_H2–Sc6_Å": 2.77, "bonded": "Al to 2 Al and 1 Sc; H to 1 Al and 1 Sc; H to 1 Sc; Sc to 3 Al; I to 1 Sc (×2)"}, "after": {"eV_against_the_top_on_the_structures_mesh": -0.33, "parting_Al1–H2_Å": 3.36, "forming_H2–Sc6_Å": 2.17, "bonded": "Al to 2 Al and 1 Sc; H to 1 Al and 1 Sc; H to 1 Sc; Sc to 3 Al; I to 1 Sc (×2)"}}, "at_the_top": {"bonds_to_the_slab_Å": {"Al1–Sc(s)": [2.8], "Al1–Al(s)": [2.81, 3.04], "H2–Al(s)": [1.76], "H2–Sc(s)": [2.01], "H4–Sc(s)": [2.02], "Sc6–Al(s)": [2.87, 2.91, 2.96], "I7–Sc(s)": [2.97], "I8–Sc(s)": [3.02]}, "own_bonds_Å": {"Al1–H3": 1.59, "Al1–H4": 1.68, "Al1–I5": 2.79, "I5–Sc6": 2.88, "Sc6–I7": 2.87, "Sc6–I8": 2.82}, "bader_charge_e": -1.06, "bader_charges_e": {"Al1": 1.58, "H2": -0.79, "H3": -0.69, "H4": -0.74, "I5": -0.67, "Sc6": 1.46, "I7": -0.6, "I8": -0.62}, "work_function_eV": {"clean": 4.43, "with_it": 4.69}, "d_band_centre_of_the_bonded_atoms_when_clean_eV": 1.95, "largest_move_of_a_slab_atom_Å": 0.27, "wavenumbers_cm-1": "373i 21 25 27 46 52 66 72 80 89 115 157 182 212 215 242 403 510 544 1034 1081 1177 1471 1851", "structure_Å": "Al1 0.00 0.00 2.27; H2 -1.67 -0.78 0.93; H3 1.19 0.19 3.32; H4 -1.04 1.26 1.88; I5 -1.88 -1.28 3.89; Sc6 -4.15 -0.85 2.16; I7 -5.19 -3.47 2.66; I8 -6.30 0.79 2.96; Sc(s) -1.20 0.89 -0.09; Al(s) 1.74 0.95 -0.03; Al(s) 0.34 -1.58 -0.03; Al(s) -2.69 -1.60 -0.25; Al(s) -4.07 1.00 -0.15; Al(s) -5.52 -1.49 -0.28; Sc(s) -4.13 -4.03 -0.06; Sc(s) -6.94 0.94 0.01"}}, "notes": ["In rev-vdW-DF2, r²SCAN+rVV10, optB88-vdW, RPBE the top lies below the reactants or the products, so the barrier is only the rise to the higher of those."], "doubts": ["Some of these results are doubtful; see the notes after them."], "notes_on_the_results": {"doubts": ["AlH3I* has a pose 0.51 eV lower in rev-vdW-DF2 that counts as broken, though its Al–I distance is only 3.46 Å, so its energy depends on where a bond is taken to end.", "The minimum just before the top, with the reactants side by side, lies 0.79 eV below them apart, so the barrier from there is that much higher."]}, "run_times": ["a search for a fragment's poses with the learned potential PET-MAD (69 atoms): 301 s on 16 vCPUs (AMD EPYC).", "a search for a step's saddles with the learned potential PET-MAD (72 atoms): 1,910 s on 16 vCPUs (AMD EPYC).", "rev-vdW-DF2 search for a saddle and its ends in our DFT code, with the learned potential PET-MAD choosing the steps, 2 runs (72 atoms): 234 to 503 s each on 16 vCPUs (AMD EPYC).", "rev-vdW-DF2 relaxation of a slab in our DFT code (64 atoms): 17 s on 16 vCPUs (AMD EPYC).", "rev-vdW-DF2 single point on a slab in our DFT code, with a search for lower electronic states, 3 runs (64 to 72 atoms): 14 to 210 s each on 16 vCPUs (AMD EPYC).", "r²SCAN+rVV10 single point on a slab in our DFT code, with a search for lower electronic states, 2 runs (64 to 72 atoms): 59 to 128 s each on 16 vCPUs (AMD EPYC).", "optB88-vdW single point on a slab in our DFT code, with a search for lower electronic states, 2 runs (64 to 72 atoms): 23 s each on 16 vCPUs (AMD EPYC).", "RPBE single point on a slab in our DFT code, with a search for lower electronic states, 2 runs (64 to 72 atoms): 12 to 17 s each on 16 vCPUs (AMD EPYC).", "searches for saddles and their ends with a learned potential, and not DFT (72 atoms): 20 s on one shared H100.", "rev-vdW-DF2 force constants of an adsorbate by finite differences in our DFT code, 2 runs (72 atoms): 197 to 255 s each on 16 vCPUs (AMD EPYC)."]}